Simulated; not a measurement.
{"formula": "ZrNiSn", "space_group": "F-43m", "property": "the elastic constants, and the bulk, shear and Young's moduli", "method": {"name": "small strains, starting from the crystal as relaxed in optB86b-vdW", "program": "VASP 6.6.1", "run_in": "optB86b-vdW", "as_run": ["VASP strained the relaxed crystal, in optB86b-vdW."], "in_general": "The cell is strained slightly along each independent direction, its atoms are relaxed, and the elastic constants are read from the stresses, in the ground state's own method and magnetic order. The moduli are Hill's means for a dense polycrystal at 0 K. They say how a perfect crystal gives at first, and nothing of when it yields or breaks. Our DFT code, VASP or ABINIT gives the forces and stresses, and our own scripts fit the constants to them. Outside our DFT code they also relax the atoms, and they correct VASP's stress for its cutoff."}, "notes": ["VASP strained the relaxed crystal, in optB86b-vdW."], "structure": {"cell": {"a": 6.105}, "sites": [["Zr", "4a", 0, 0, 0], ["Ni", "4c", 0.25, 0.25, 0.25], ["Sn", "4b", 0.5, 0.5, 0.5]], "relaxed_in": "optB86b-vdW", "starting_structure": "a calculated one from the Materials Project"}, "values": {"bulk_modulus_in_GPa": 129, "shear_modulus_in_GPa": 76, "Young's_modulus_in_GPa": 190}, "notes_on_the_results": {"notes": ["Elastic constants in GPa (atoms relaxed under strains of about 1%): C₁₁ = 247, C₁₂ = 70.8, C₄₄ = 68.6.", "A polycrystal, by Hill's mean: bulk modulus 129 GPa, shear modulus 75.8 GPa, Young's modulus 190 GPa, Poisson's ratio 0.25."]}, "run_times": {"this_calculation": ["The learned potential PET-OMat, finite-difference Hessian to precondition DFT's relaxation, 2 runs (3 atoms): 9 to 10 s each on 4 vCPUs (Intel Xeon).", "VASP, optB86b-vdW relaxation in a fixed cell for the elastic constants, 2 runs (3 atoms, 1,024 k-points, 3 steps): 1.9 min each on 16 vCPUs (AMD EPYC).", "Together these used 62 vCPU-minutes."]}}